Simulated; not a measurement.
{"formula": "Zr3C2", "space_group": "Fddd", "property": "plasma frequency and Fermi velocity", "method": {"name": "r²SCAN", "program": "The DFT code and BoltzTraP2 26.3.1", "known_error": "In our tests on 28 metals, its plasma frequencies missed the measured ones by 13% in the median and were mostly too high, most of all in the magnets Fe and FeSn, at 1.7 and 2.6 times the measured."}, "notes": ["BoltzTraP2 interpolated the bands from 2116 irreducible k-points. The sums over the Fermi surface are at 300 K, without spin–orbit coupling. The plasma frequency is Drude's, unscreened. All electrons are taken to have one mean free path λ, which isn't calculated. Correlations that make electrons heavier are left out."], "values": {"plasma_frequency_eV": 2.66, "rms_fermi_velocity_1e5_m_per_s": 3.91, "resistivity_times_mean_free_path_1e-16_ohm_m2": 28.0, "lowest_plasma_frequency_eV": 2.22, "highest_plasma_frequency_eV": 3.26, "resistivity_times_mean_free_path_along_best_axis_1e-16_ohm_m2": 19.4, "resistivity_times_mean_free_path_along_worst_axis_1e-16_ohm_m2": 41.4}, "structure": {"origin_choice": 2, "cell": {"a": 6.649, "b": 9.473, "c": 19.99}, "sites": [["Zr", "16e", 0.3645, 0.125, 0.125], ["Zr", "32h", 0.1182, 0.3653, 0.2051], ["C", "16g", 0.125, 0.125, 0.0424], ["C", "16g", 0.125, 0.125, 0.3747]], "relaxed_in": "r²SCAN", "starting_structure": "a calculated one from the Open Quantum Materials Database"}, "ground_state": {"method": "r²SCAN", "program": "dft", "energy_above_hull_meV_per_atom": 0, "magnetic_order": "none"}, "notes_on_the_results": {"notes": ["The plasma frequency is 3.26 eV along b, 2.39 along a and 2.22 along c, with a root mean square of 2.66. On their own k-mesh, these sums have 0.28 states per eV and atom at the Fermi level.", "The resistivity times λ is 19.4 × 10⁻¹⁶ Ω m² along b, 31.8 along a and 41.4 along c, with a harmonic mean of 28.0."]}, "run_times": {"this_property": ["r²SCAN single point with band energies, 10 runs (20 atoms, 135 k-points): from 12 s (bands at 54 k-points) to 82 s (bands at 1,058 k-points) on 16 vCPUs (AMD EPYC), summing to 6.9 min.", "BoltzTraP2, band interpolation and Boltzmann transport, 5 runs (20 atoms, 7 bands): from 2 s (54 irreducible k-points) to 23 s (2,116 irreducible k-points) on 4 vCPUs (AMD EPYC), summing to 35 s.", "Together these used 1.9 vCPU-hours."]}}